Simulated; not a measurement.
{"formula": "HgC12N6H8Cl2", "space_group": "P-1", "property": "electric field gradients and quadrupole couplings", "method": {"name": "r²SCAN+rVV10", "program": "dft", "known_error": "These runs use's own PAW data, which differ from the ground state's."}, "notes": ["The gradients are for atoms at rest. Vzz is the tensor's principal value of largest size. A coupling is the size of eQVzz/h, for the isotope's tabulated quadrupole moment Q (Stone, IAEA, INDC(NDS)-0833, 2021). A site's number counts its element's sites in the structure's order.", "Spin–orbit coupling is left out, which can move the gradients at and beside Hg. In our tests it moved some heavy elements' by next to nothing, and Bi's in Bi₂Se₃ by over half.", "We haven't compared a gradient at Hg with measurement, so the known error doesn't cover it.", "Our tests had no ²H, and no ¹⁴N in a molecule. Where water or a CH₃, NH₃ or NH₄ group turns, a measured coupling is an average, and can be far smaller.", "The remaining notes are on the crystal's structure and ground state.", "The gap in r²SCAN+rVV10 is typically 20 to 30% too narrow, by our tests."], "caution": "Some of these results are doubtful; see the notes after them.", "values": {"sites": {"Hg": {"Vzz_1e21_V_per_m2": 40.4, "asymmetry": 0.86, "Vzz_axis": "at 89° to its shortest bond (to Cl)", "isotope": "201Hg", "quadrupole_coupling_size_MHz": 378, "highest_NQR_line_MHz": 211}, "C1": {"Vzz_1e21_V_per_m2": 3.0, "asymmetry": 0.61}, "C2": {"Vzz_1e21_V_per_m2": 4.19, "asymmetry": 0.04}, "C3": {"Vzz_1e21_V_per_m2": 3.83, "asymmetry": 0.1}, "C4": {"Vzz_1e21_V_per_m2": 2.19, "asymmetry": 0.72}, "C5": {"Vzz_1e21_V_per_m2": 3.41, "asymmetry": 0.6}, "C6": {"Vzz_1e21_V_per_m2": 3.77, "asymmetry": 0.18}, "N1": {"Vzz_1e21_V_per_m2": -11.0, "asymmetry": 0.21, "isotope": "14N", "quadrupole_coupling_size_MHz": 5.42, "highest_NQR_line_MHz": 4.35}, "N2": {"Vzz_1e21_V_per_m2": -11.8, "asymmetry": 0.23, "isotope": "14N", "quadrupole_coupling_size_MHz": 5.85, "highest_NQR_line_MHz": 4.73}, "N3": {"Vzz_1e21_V_per_m2": -8.66, "asymmetry": 0.29, "isotope": "14N", "quadrupole_coupling_size_MHz": 4.28, "highest_NQR_line_MHz": 3.52}, "H1": {"Vzz_1e21_V_per_m2": 2.64, "asymmetry": 0.03, "isotope": "2H", "quadrupole_coupling_size_MHz": 0.183, "highest_NQR_line_MHz": 0.138}, "H2": {"Vzz_1e21_V_per_m2": 2.71, "asymmetry": 0.03, "isotope": "2H", "quadrupole_coupling_size_MHz": 0.187, "highest_NQR_line_MHz": 0.142}, "H3": {"Vzz_1e21_V_per_m2": 2.74, "asymmetry": 0.04, "isotope": "2H", "quadrupole_coupling_size_MHz": 0.189, "highest_NQR_line_MHz": 0.144}, "H4": {"Vzz_1e21_V_per_m2": 2.65, "asymmetry": 0.07, "isotope": "2H", "quadrupole_coupling_size_MHz": 0.183, "highest_NQR_line_MHz": 0.141}, "Cl": {"Vzz_1e21_V_per_m2": 18.3, "asymmetry": 0.09, "isotope": "35Cl", "quadrupole_coupling_size_MHz": 36.1, "highest_NQR_line_MHz": 18.1}}}, "structure": {"cell": {"a": 7.257, "b": 7.483, "c": 7.353, "alpha": 114.6, "beta": 93.12, "gamma": 109.71}, "sites": [["Hg", "1a", 0, 0, 0], ["C", "2i", 0.1537, 0.5106, 0.4182], ["C", "2i", 0.3265, 0.2845, 0.662], ["C", "2i", 0.3267, 0.4756, 0.8087], ["C", "2i", 0.334, 0.5222, 0.3335], ["C", "2i", 0.5013, 0.6604, 0.8792], ["C", "2i", 0.5017, 0.7152, 0.4123], ["N", "2i", 0.0045, 0.3179, 0.3567], ["N", "2i", 0.1513, 0.6938, 0.5614], ["N", "2i", 0.3323, 0.3383, 0.1882], ["H", "2i", 0.1957, 0.4827, 0.8704], ["H", "2i", 0.1938, 0.1368, 0.6032], ["H", "2i", 0.4987, 0.8592, 0.5325], ["H", "2i", 0.507, 0.8125, 0.9953], ["Cl", "2i", 0.1409, 0.8312, 0.1526]], "relaxed_in": "r²SCAN+rVV10", "starting_structure": "a measured one from the Crystallography Open Database"}, "ground_state": {"method": "r²SCAN+rVV10", "program": "dft", "energy_above_hull_meV_per_atom": 347, "magnetic_order": "none"}, "notes_on_the_results": {"notes": ["Where the asymmetry is near 1, Vzz's sign and axis say little.", "The remaining notes are on the crystal's structure and ground state.", "Its volume ends 7% smaller and its cell's c ends 6% shorter than in the measured structure from which it began. The calculation leaves out thermal and zero-point expansion."]}, "run_times": {"this_property": ["r²SCAN+rVV10 single point with electric field gradients (29 atoms, 5×5×5 k-mesh): 95 s on 4 vCPUs (Intel Xeon)."]}}